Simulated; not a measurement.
{"material": "amorphous Hf₀.₈Zr₀.₂O₂ on 4H-SiC", "family": "amorphous insulators on GaN and silicon carbide", "design": {"channel": "4H-SiC", "host": "Hf", "guest": "Zr", "share": 0.2, "nitrogen": 0}, "what": "one periodic stack of amorphous Hf₀.₈Zr₀.₂O₂ and 4H-SiC(0001), with two interfaces", "formula": "Hf24Zr6C120H24O72Si120", "method": "Quenched from the melt with the learned potential PET-MAD, and partly relaxed in r²SCAN with the channel's inner planes held. The barriers use this stack's line-up, HSE06 edges for the channel, and dielectric-dependent PBE0 edges for the vibrating glass. The channel is two mirrored halves, whose backs are capped with hydrogen and face each other across a gap.", "check_against_measurements": {"summary": "Barriers for holes were compared with 18 photoemission values from three groups, mostly of simple oxides on GaN. A change of insulator within one group's values was 0.63 eV off, against 1.03 eV for predicting no change, but among the metal oxides alone it was hardly better than predicting no change. Barriers for electrons failed the same check (1.6 eV off, no better than no change), and oxynitrides, the interface's own dipole and the other properties are unchecked.", "properties": {"barrier for holes": {"bar": "missed, with an error in a change of 0.63 eV, where 0.5 was allowed and predicting no change gives 1.03", "least_change_taken_as_resolved": "0.65 eV"}}, "failed": {"barrier for electrons": "an error in a change of 1.63 eV, against a bar of 0.50 and 1.60 for predicting no change"}}, "known_limit": "Against 12 measured cases on GaN and SiC, ten of this method's conduction edges were within about 0.8 eV, as often high as low. MgO's was about 3 eV too low, and that of an oxide of Al and Ti 1.5 eV too high. So a change in the barrier for electrons between insulators was no better than predicting none.", "caveats": ["By our own rule, a cell is partly crystallised if its cations' strongest Bragg peak is over half a perfect crystal's. Glassy ones have 0.15 to 0.4 of it, and some lie between.", "The hybrid's gaps of these glasses can miss those of real films by about 2 eV either way. Silica's is 9.9 eV against a measured 8.9 (Afanas'ev and Stesmans, 2000), and MgO's barriers on GaN are 2.3 eV for holes and 0.1 for electrons, against a measured 1.2 and 2.8 (Supardan and colleagues, 2019)."], "against_photoemission": "This very pair wasn't compared. In the check's HfO₂ on 4H-SiC, the insulator's conduction edge over the channel's valence edge is 0.23 eV above one group's measured value, and the barrier for holes is 0.57 eV above one group's measured value. This design may miss by another amount.", "quench_ps": 13.8, "partly_crystallised": false, "strongest_bragg_peak_of_the_cations": 0.274, "barriers_ev": {"electrons": 0.866, "holes": 2.063}, "r2scan_gap_at_one_k_point_ev": 3.126, "largest_force_left_ev_angstrom": 0.077, "structure_from_learned_potential": {"lattice_angstrom": [[9.228, 5.328, 0.0], [-9.228, 5.328, 0.0], [0.0, 0.0, 43.614]], "sites_fractional": [["Si", 0.0023, 0.499, 0.6279], ["Si", 0.1691, 0.8355, 0.6287], ["Si", 0.0021, 0.9982, 0.6276], ["Si", 0.1678, 0.3348, 0.6279], ["Si", 0.3374, 0.6713, 0.6282], ["Si", 0.3354, 0.1662, 0.6281], ["Si", 0.5002, 0.4989, 0.6298], ["Si", 0.6684, 0.8377, 0.6291], ["Si", 0.5016, 0.0021, 0.6283], ["Si", 0.6685, 0.3359, 0.629], ["Si", 0.839, 0.667, 0.6305], ["Si", 0.8373, 0.17, 0.6275], ["C", 0.169, 0.6682, 0.6146], ["C", 0.335, 0.0006, 0.6138], ["C", 0.1682, 0.1667, 0.6144], ["C", 0.3367, 0.5027, 0.6144], ["C", 0.5029, 0.8361, 0.6137], ["C", 0.5019, 0.3347, 0.6142], ["C", 0.6694, 0.6679, 0.6167], ["C", 0.8358, 0.0008, 0.6138], ["C", 0.6686, 0.1696, 0.6146], ["C", 0.8348, 0.5008, 0.6144], ["C", 0.001, 0.832, 0.6139], ["C", 0.0026, 0.3346, 0.613], ["Si", 0.1671, 0.667, 0.5709], ["Si", 0.3335, 1.0, 0.5706], ["Si", 0.1668, 0.1665, 0.5708], ["Si", 0.3342, 0.5006, 0.5709], ["Si", 0.5005, 0.8337, 0.5706], ["Si", 0.5005, 0.3338, 0.5708], ["Si", 0.6672, 0.6668, 0.5717], ["Si", 0.8336, 0.9999, 0.5706], ["Si", 0.6668, 0.1674, 0.5709], ["Si", 0.8332, 0.5002, 0.5709], ["Si", 0.9997, 0.8326, 0.5707], ["Si", 0.0004, 0.3336, 0.5703], ["C", 0.1667, 0.5, 0.5563], ["C", 0.3333, 0.8333, 0.5563], ["C", 0.1667, 1.0, 0.5563], ["C", 0.3333, 0.3333, 0.5563], ["C", 0.5, 0.6667, 0.5563], ["C", 0.5, 0.1667, 0.5563], ["C", 0.6667, 0.5, 0.5563], ["C", 0.8333, 0.8333, 0.5563], ["C", 0.6667, 1.0, 0.5563], ["C", 0.8333, 0.3333, 0.5563], ["C", 0.0, 0.6667, 0.5563], ["C", 0.0, 0.1667, 0.5563], ["Si", 0.1667, 0.5, 0.5129], ["Si", 0.3333, 0.8333, 0.5129], ["Si", 0.1667, 1.0, 0.5129], ["Si", 0.3333, 0.3333, 0.5129], ["Si", 0.5, 0.6667, 0.5129], ["Si", 0.5, 0.1667, 0.5129], ["Si", 0.6667, 0.5, 0.5129], ["Si", 0.8333, 0.8333, 0.5129], ["Si", 0.6667, 1.0, 0.5129], ["Si", 0.8333, 0.3333, 0.5129], ["Si", 0.0, 0.6667, 0.5129], ["Si", 0.0, 0.1667, 0.5129], ["C", 0.1667, 0.6667, 0.4984], ["C", 0.3333, 0.0, 0.4984], ["C", 0.1667, 0.1667, 0.4984], ["C", 0.3333, 0.5, 0.4984], ["C", 0.5, 0.8333, 0.4984], ["C", 0.5, 0.3333, 0.4984], ["C", 0.6667, 0.6667, 0.4984], ["C", 0.8333, 0.0, 0.4984], ["C", 0.6667, 0.1667, 0.4984], ["C", 0.8333, 0.5, 0.4984], ["C", 0.0, 0.8333, 0.4984], ["C", 0.0, 0.3333, 0.4984], ["Si", 0.1667, 0.6667, 0.4551], ["Si", 0.3333, 0.0, 0.4551], ["Si", 0.1667, 0.1667, 0.4551], ["Si", 0.3333, 0.5, 0.4551], ["Si", 0.5, 0.8333, 0.4551], ["Si", 0.5, 0.3333, 0.4551], ["Si", 0.6667, 0.6667, 0.4551], ["Si", 0.8333, 0.0, 0.4551], ["Si", 0.6667, 0.1667, 0.4551], ["Si", 0.8333, 0.5, 0.4551], ["Si", 0.0, 0.8333, 0.4551], ["Si", 0.0, 0.3333, 0.4551], ["C", 1.0, 0.5, 0.4408], ["C", 0.1667, 0.8333, 0.4408], ["C", 0.0, 0.0, 0.4408], ["C", 0.1667, 0.3333, 0.4408], ["C", 0.3333, 0.6667, 0.4408], ["C", 0.3333, 0.1667, 0.4408], ["C", 0.5, 0.5, 0.4408], ["C", 0.6667, 0.8333, 0.4408], ["C", 0.5, 1.0, 0.4408], ["C", 0.6667, 0.3333, 0.4408], ["C", 0.8333, 0.6667, 0.4408], ["C", 0.8333, 0.1667, 0.4408], ["Si", 1.0, 0.5, 0.3974], ["Si", 0.1667, 0.8333, 0.3974], ["Si", 0.0, 0.0, 0.3974], ["Si", 0.1667, 0.3333, 0.3974], ["Si", 0.3333, 0.6667, 0.3974], ["Si", 0.3333, 0.1667, 0.3974], ["Si", 0.5, 0.5, 0.3974], ["Si", 0.6667, 0.8333, 0.3974], ["Si", 0.5, 1.0, 0.3974], ["Si", 0.6667, 0.3333, 0.3974], ["Si", 0.8333, 0.6667, 0.3974], ["Si", 0.8333, 0.1667, 0.3974], ["C", 0.1667, 0.6667, 0.383], ["C", 0.3333, 0.0, 0.383], ["C", 0.1667, 0.1667, 0.383], ["C", 0.3333, 0.5, 0.383], ["C", 0.5, 0.8333, 0.383], ["C", 0.5, 0.3333, 0.383], ["C", 0.6667, 0.6667, 0.383], ["C", 0.8333, 0.0, 0.383], ["C", 0.6667, 0.1667, 0.383], ["C", 0.8333, 0.5, 0.383], ["C", 0.0, 0.8333, 0.383], ["C", 0.0, 0.3333, 0.383], ["H", 0.1667, 0.6667, 0.3584], ["H", 0.3333, 0.0, 0.3584], ["H", 0.1667, 0.1667, 0.3584], ["H", 0.3333, 0.5, 0.3584], ["H", 0.5, 0.8333, 0.3584], ["H", 0.5, 0.3333, 0.3584], ["H", 0.6667, 0.6667, 0.3584], ["H", 0.8333, 0.0, 0.3584], ["H", 0.6667, 0.1667, 0.3584], ["H", 0.8333, 0.5, 0.3584], ["H", 0.0, 0.8333, 0.3584], ["H", 0.0, 0.3333, 0.3584], ["Si", 0.998, 0.4983, 0.0007], ["Si", 0.1637, 0.8352, 0.0015], ["Si", 0.9979, 0.0007, 0.9998], ["Si", 0.1641, 0.3332, 0.9993], ["Si", 0.3298, 0.6705, 0.0001], ["Si", 0.3297, 0.1641, 0.0006], ["Si", 0.499, 0.5011, 0.9985], ["Si", 0.6611, 0.8294, 0.9992], ["Si", 0.4977, 0.001, 0.0018], ["Si", 0.6621, 0.332, 0.0001], ["Si", 0.8273, 0.6669, 0.9971], ["Si", 0.8316, 0.1691, 0.9995], ["C", 0.1631, 0.6671, 0.0146], ["C", 0.3308, 0.9993, 0.0156], ["C", 0.1647, 0.1674, 0.0143], ["C", 0.3313, 0.5022, 0.0128], ["C", 0.498, 0.8335, 0.0145], ["C", 0.4958, 0.3332, 0.0141], ["C", 0.6644, 0.6665, 0.0141], ["C", 0.829, 0.9989, 0.0128], ["C", 0.6651, 0.1671, 0.0148], ["C", 0.831, 0.5011, 0.0128], ["C", 0.995, 0.832, 0.0138], ["C", 0.9986, 0.3333, 0.0149], ["Si", 0.1661, 0.6665, 0.058], ["Si", 0.3329, 0.0, 0.0584], ["Si", 0.1664, 0.167, 0.0576], ["Si", 0.3331, 0.5004, 0.057], ["Si", 0.4999, 0.833, 0.0579], ["Si", 0.4992, 0.3336, 0.0575], ["Si", 0.6666, 0.6667, 0.0573], ["Si", 0.8324, 0.9996, 0.0571], ["Si", 0.6667, 0.167, 0.0579], ["Si", 0.8328, 0.5006, 0.0571], ["Si", 0.9985, 0.8327, 0.0574], ["Si", 0.9998, 0.3332, 0.0578], ["C", 0.1667, 0.5, 0.072], ["C", 0.3333, 0.8333, 0.072], ["C", 0.1667, 1.0, 0.072], ["C", 0.3333, 0.3333, 0.072], ["C", 0.5, 0.6667, 0.072], ["C", 0.5, 0.1667, 0.072], ["C", 0.6667, 0.5, 0.072], ["C", 0.8333, 0.8333, 0.072], ["C", 0.6667, 1.0, 0.072], ["C", 0.8333, 0.3333, 0.072], ["C", 0.0, 0.6667, 0.072], ["C", 0.0, 0.1667, 0.072], ["Si", 0.1667, 0.5, 0.1155], ["Si", 0.3333, 0.8333, 0.1155], ["Si", 0.1667, 1.0, 0.1155], ["Si", 0.3333, 0.3333, 0.1155], ["Si", 0.5, 0.6667, 0.1155], ["Si", 0.5, 0.1667, 0.1155], ["Si", 0.6667, 0.5, 0.1155], ["Si", 0.8333, 0.8333, 0.1155], ["Si", 0.6667, 1.0, 0.1155], ["Si", 0.8333, 0.3333, 0.1155], ["Si", 0.0, 0.6667, 0.1155], ["Si", 0.0, 0.1667, 0.1155], ["C", 0.1667, 0.6667, 0.1299], ["C", 0.3333, 0.0, 0.1299], ["C", 0.1667, 0.1667, 0.1299], ["C", 0.3333, 0.5, 0.1299], ["C", 0.5, 0.8333, 0.1299], ["C", 0.5, 0.3333, 0.1299], ["C", 0.6667, 0.6667, 0.1299], ["C", 0.8333, 0.0, 0.1299], ["C", 0.6667, 0.1667, 0.1299], ["C", 0.8333, 0.5, 0.1299], ["C", 0.0, 0.8333, 0.1299], ["C", 0.0, 0.3333, 0.1299], ["Si", 0.1667, 0.6667, 0.1732], ["Si", 0.3333, 0.0, 0.1732], ["Si", 0.1667, 0.1667, 0.1732], ["Si", 0.3333, 0.5, 0.1732], ["Si", 0.5, 0.8333, 0.1732], ["Si", 0.5, 0.3333, 0.1732], ["Si", 0.6667, 0.6667, 0.1732], ["Si", 0.8333, 0.0, 0.1732], ["Si", 0.6667, 0.1667, 0.1732], ["Si", 0.8333, 0.5, 0.1732], ["Si", 0.0, 0.8333, 0.1732], ["Si", 0.0, 0.3333, 0.1732], ["C", 1.0, 0.5, 0.1875], ["C", 0.1667, 0.8333, 0.1875], ["C", 0.0, 0.0, 0.1875], ["C", 0.1667, 0.3333, 0.1875], ["C", 0.3333, 0.6667, 0.1875], ["C", 0.3333, 0.1667, 0.1875], ["C", 0.5, 0.5, 0.1875], ["C", 0.6667, 0.8333, 0.1875], ["C", 0.5, 1.0, 0.1875], ["C", 0.6667, 0.3333, 0.1875], ["C", 0.8333, 0.6667, 0.1875], ["C", 0.8333, 0.1667, 0.1875], ["Si", 1.0, 0.5, 0.2309], ["Si", 0.1667, 0.8333, 0.2309], ["Si", 0.0, 0.0, 0.2309], ["Si", 0.1667, 0.3333, 0.2309], ["Si", 0.3333, 0.6667, 0.2309], ["Si", 0.3333, 0.1667, 0.2309], ["Si", 0.5, 0.5, 0.2309], ["Si", 0.6667, 0.8333, 0.2309], ["Si", 0.5, 1.0, 0.2309], ["Si", 0.6667, 0.3333, 0.2309], ["Si", 0.8333, 0.6667, 0.2309], ["Si", 0.8333, 0.1667, 0.2309], ["C", 0.1667, 0.6667, 0.2454], ["C", 0.3333, 0.0, 0.2454], ["C", 0.1667, 0.1667, 0.2454], ["C", 0.3333, 0.5, 0.2454], ["C", 0.5, 0.8333, 0.2454], ["C", 0.5, 0.3333, 0.2454], ["C", 0.6667, 0.6667, 0.2454], ["C", 0.8333, 0.0, 0.2454], ["C", 0.6667, 0.1667, 0.2454], ["C", 0.8333, 0.5, 0.2454], ["C", 0.0, 0.8333, 0.2454], ["C", 0.0, 0.3333, 0.2454], ["H", 0.1667, 0.6667, 0.2699], ["H", 0.3333, 0.0, 0.2699], ["H", 0.1667, 0.1667, 0.2699], ["H", 0.3333, 0.5, 0.2699], ["H", 0.5, 0.8333, 0.2699], ["H", 0.5, 0.3333, 0.2699], ["H", 0.6667, 0.6667, 0.2699], ["H", 0.8333, 0.0, 0.2699], ["H", 0.6667, 0.1667, 0.2699], ["H", 0.8333, 0.5, 0.2699], ["H", 0.0, 0.8333, 0.2699], ["H", 0.0, 0.3333, 0.2699], ["O", 0.8941, 0.6196, 0.8412], ["O", 0.0871, 0.7979, 0.9086], ["Hf", 0.9858, 0.8037, 0.8678], ["Hf", 0.4575, 0.6116, 0.8001], ["O", 0.7441, 0.0339, 0.8518], ["Hf", 0.1805, 0.2074, 0.7477], ["O", 0.1536, 0.329, 0.9617], ["O", 0.1758, 0.1686, 0.8479], ["O", 0.3463, 0.8573, 0.7278], ["O", 0.0205, 0.0048, 0.8985], ["O", 0.7208, 0.2081, 0.7841], ["O", 0.1641, 0.8442, 0.6659], ["O", 0.3335, 0.6768, 0.7807], ["O", 0.8456, 0.1691, 0.6646], ["Zr", 0.4955, 0.8664, 0.6984], ["O", 0.0126, 0.499, 0.9623], ["O", 0.671, 0.8575, 0.6669], ["O", 0.7316, 0.9771, 0.7819], ["O", 0.4924, 0.6765, 0.714], ["O", 0.8476, 0.8414, 0.7164], ["Zr", 0.1808, 0.2984, 0.8142], ["Hf", 0.5066, 0.1765, 0.9342], ["O", 0.4864, 0.4929, 0.9009], ["Hf", 0.6649, 0.3276, 0.7585], ["Hf", 0.001, 0.317, 0.9338], ["O", 0.3191, 0.7156, 0.9056], ["O", 0.6927, 0.0075, 0.7204], ["O", 0.6184, 0.666, 0.7708], ["Hf", 0.9707, 0.1219, 0.8686], ["O", 0.868, 0.1886, 0.8991], ["Hf", 0.6513, 0.6448, 0.929], ["O", 0.3246, 0.1417, 0.963], ["O", 0.9997, 0.6622, 0.7196], ["O", 0.495, 0.0016, 0.9639], ["O", 0.6679, 0.3486, 0.6678], ["Hf", 0.4808, 0.311, 0.6946], ["Hf", 0.837, 0.1477, 0.7564], ["O", 0.3487, 0.6814, 0.6663], ["O", 0.6389, 0.8126, 0.9608], ["O", 0.5139, 0.0736, 0.8466], ["Zr", 0.9703, 0.478, 0.8268], ["O", 0.5426, 0.0284, 0.9093], ["Hf", 0.1401, 0.9924, 0.9325], ["Hf", 0.3032, 0.9886, 0.7547], ["O", 0.3353, 0.3485, 0.7186], ["O", 0.1672, 0.5103, 0.7241], ["Hf", 0.8524, 0.0239, 0.6911], ["O", 0.7766, 0.6963, 0.8889], ["Hf", 0.164, 0.6452, 0.7566], ["O", 0.6713, 0.4809, 0.7224], ["O", 0.6638, 0.4338, 0.7953], ["O", 0.0052, 0.4969, 0.7831], ["Hf", 0.1444, 0.6739, 0.9338], ["Hf", 0.2271, 0.5384, 0.8766], ["Hf", 0.6626, 0.6688, 0.7289], ["O", 0.1512, 0.6151, 0.8474], ["Zr", 0.2945, 0.4987, 0.6948], ["O", 0.1469, 0.8139, 0.771], ["Hf", 0.8618, 0.4841, 0.6963], ["O", 0.1595, 0.324, 0.8954], ["O", 0.163, 0.8391, 0.9633], ["O", 0.8181, 0.3324, 0.7299], ["O", 0.3469, 0.1701, 0.6656], ["O", 0.171, 0.3449, 0.6649], ["O", 0.0551, 0.4957, 0.906], ["O", 0.608, 0.7933, 0.903], ["O", 0.4992, 0.9965, 0.6657], ["O", 0.7713, 0.3399, 0.8458], ["Hf", 0.6689, 0.4651, 0.839], ["O", 0.3239, 0.4071, 0.7812], ["O", 0.6245, 0.3, 0.8996], ["O", 0.0094, 0.0038, 0.9626], ["O", 0.3229, 0.1436, 0.9073], ["O", 0.9921, 0.1547, 0.7237], ["O", 0.3249, 0.6962, 0.9621], ["O", 0.647, 0.3181, 0.9631], ["O", 0.4837, 0.1983, 0.7345], ["O", 0.9939, 0.4883, 0.6651], ["O", 0.6149, 0.6189, 0.8345], ["O", 0.5246, 0.7957, 0.8295], ["Hf", 0.6817, 0.8005, 0.8593], ["Zr", 0.6, 0.9981, 0.8113], ["O", 0.8414, 0.1873, 0.9623], ["O", 0.8576, 0.6639, 0.6687], ["O", 0.4303, 0.0196, 0.792], ["Hf", 0.3444, 0.3123, 0.8824], ["Hf", 0.0326, 0.8439, 0.6978], ["Hf", 0.6825, 0.1737, 0.8766], ["O", 0.4565, 0.2967, 0.8457], ["O", 0.3208, 0.4765, 0.8426], ["O", 0.5099, 0.5104, 0.9615], ["O", 0.022, 0.311, 0.8395], ["Hf", 0.4991, 0.8491, 0.9327], ["O", 0.9952, 0.9838, 0.6659], ["O", 0.8122, 0.6695, 0.9595], ["O", 0.489, 0.4824, 0.6681], ["Zr", 0.3351, 0.0792, 0.8276], ["O", 0.0333, 0.2134, 0.779], ["O", 0.249, 0.129, 0.7851], ["O", 0.1789, 0.9137, 0.8467], ["O", 0.8938, 0.9136, 0.8476], ["O", 0.166, 0.0248, 0.7259]]}, "structure_after_r2scan": {"lattice_angstrom": [[9.228, 5.328, 0.0], [-9.228, 5.328, 0.0], [0.0, 0.0, 43.614]], "sites_fractional": [["Si", 0.9997, 0.4973, 0.628], ["Si", 0.1664, 0.8335, 0.6287], ["Si", 0.9992, 0.9967, 0.6273], ["Si", 0.165, 0.333, 0.6279], ["Si", 0.3349, 0.6685, 0.6281], ["Si", 0.3324, 0.1635, 0.6278], ["Si", 0.4968, 0.4958, 0.6297], ["Si", 0.6655, 0.8354, 0.6286], ["Si", 0.4989, 0.9993, 0.6284], ["Si", 0.6657, 0.3334, 0.6286], ["Si", 0.8352, 0.6647, 0.6296], ["Si", 0.8345, 0.1681, 0.6274], ["C", 0.1668, 0.6663, 0.6147], ["C", 0.3328, 0.9984, 0.6138], ["C", 0.1658, 0.1653, 0.6144], ["C", 0.3339, 0.5005, 0.6143], ["C", 0.5001, 0.8337, 0.6136], ["C", 0.4994, 0.3324, 0.6141], ["C", 0.6661, 0.6655, 0.6164], ["C", 0.8333, 0.9993, 0.6136], ["C", 0.666, 0.1671, 0.6146], ["C", 0.8325, 0.4987, 0.6142], ["C", 0.9989, 0.8309, 0.6137], ["C", 0.0001, 0.333, 0.6131], ["Si", 0.1667, 0.6666, 0.571], ["Si", 0.3332, 0.9995, 0.5707], ["Si", 0.1664, 0.1663, 0.5708], ["Si", 0.3337, 0.5002, 0.5708], ["Si", 0.5, 0.8333, 0.5706], ["Si", 0.5001, 0.3334, 0.5708], ["Si", 0.6665, 0.6663, 0.5716], ["Si", 0.8332, 0.9997, 0.5705], ["Si", 0.6663, 0.1669, 0.5709], ["Si", 0.833, 0.4997, 0.5708], ["Si", 0.9995, 0.8325, 0.5706], ["Si", 0.0, 0.3333, 0.5704], ["C", 0.1667, 0.5, 0.5563], ["C", 0.3333, 0.8333, 0.5563], ["C", 0.1667, 1.0, 0.5563], ["C", 0.3333, 0.3333, 0.5563], ["C", 0.5, 0.6667, 0.5563], ["C", 0.5, 0.1667, 0.5563], ["C", 0.6667, 0.5, 0.5563], ["C", 0.8333, 0.8333, 0.5563], ["C", 0.6667, 1.0, 0.5563], ["C", 0.8333, 0.3333, 0.5563], ["C", 0.0, 0.6667, 0.5563], ["C", 0.0, 0.1667, 0.5563], ["Si", 0.1667, 0.5, 0.5129], ["Si", 0.3333, 0.8333, 0.5129], ["Si", 0.1667, 1.0, 0.5129], ["Si", 0.3333, 0.3333, 0.5129], ["Si", 0.5, 0.6667, 0.5129], ["Si", 0.5, 0.1667, 0.5129], ["Si", 0.6667, 0.5, 0.5129], ["Si", 0.8333, 0.8333, 0.5129], ["Si", 0.6667, 1.0, 0.5129], ["Si", 0.8333, 0.3333, 0.5129], ["Si", 0.0, 0.6667, 0.5129], ["Si", 0.0, 0.1667, 0.5129], ["C", 0.1667, 0.6667, 0.4984], ["C", 0.3333, 0.0, 0.4984], ["C", 0.1667, 0.1667, 0.4984], ["C", 0.3333, 0.5, 0.4984], ["C", 0.5, 0.8333, 0.4984], ["C", 0.5, 0.3333, 0.4984], ["C", 0.6667, 0.6667, 0.4984], ["C", 0.8333, 0.0, 0.4984], ["C", 0.6667, 0.1667, 0.4984], ["C", 0.8333, 0.5, 0.4984], ["C", 0.0, 0.8333, 0.4984], ["C", 0.0, 0.3333, 0.4984], ["Si", 0.1667, 0.6667, 0.4551], ["Si", 0.3333, 0.0, 0.4551], ["Si", 0.1667, 0.1667, 0.4551], ["Si", 0.3333, 0.5, 0.4551], ["Si", 0.5, 0.8333, 0.4551], ["Si", 0.5, 0.3333, 0.4551], ["Si", 0.6667, 0.6667, 0.4551], ["Si", 0.8333, 0.0, 0.4551], ["Si", 0.6667, 0.1667, 0.4551], ["Si", 0.8333, 0.5, 0.4551], ["Si", 0.0, 0.8333, 0.4551], ["Si", 0.0, 0.3333, 0.4551], ["C", 1.0, 0.5, 0.4408], ["C", 0.1667, 0.8333, 0.4408], ["C", 0.0, 0.0, 0.4408], ["C", 0.1667, 0.3333, 0.4408], ["C", 0.3333, 0.6667, 0.4408], ["C", 0.3333, 0.1667, 0.4408], ["C", 0.5, 0.5, 0.4408], ["C", 0.6667, 0.8333, 0.4408], ["C", 0.5, 1.0, 0.4408], ["C", 0.6667, 0.3333, 0.4408], ["C", 0.8333, 0.6667, 0.4408], ["C", 0.8333, 0.1667, 0.4408], ["Si", 1.0, 0.5, 0.3974], ["Si", 0.1667, 0.8333, 0.3974], ["Si", 0.0, 0.0, 0.3974], ["Si", 0.1667, 0.3333, 0.3974], ["Si", 0.3333, 0.6667, 0.3974], ["Si", 0.3333, 0.1667, 0.3974], ["Si", 0.5, 0.5, 0.3974], ["Si", 0.6667, 0.8333, 0.3974], ["Si", 0.5, 1.0, 0.3974], ["Si", 0.6667, 0.3333, 0.3974], ["Si", 0.8333, 0.6667, 0.3974], ["Si", 0.8333, 0.1667, 0.3974], ["C", 0.1667, 0.6667, 0.383], ["C", 0.3333, 0.0, 0.383], ["C", 0.1667, 0.1667, 0.383], ["C", 0.3333, 0.5, 0.383], ["C", 0.5, 0.8333, 0.383], ["C", 0.5, 0.3333, 0.383], ["C", 0.6667, 0.6667, 0.383], ["C", 0.8333, 0.0, 0.383], ["C", 0.6667, 0.1667, 0.383], ["C", 0.8333, 0.5, 0.383], ["C", 0.0, 0.8333, 0.383], ["C", 0.0, 0.3333, 0.383], ["H", 0.1667, 0.6667, 0.3584], ["H", 0.3333, 0.0, 0.3584], ["H", 0.1667, 0.1667, 0.3584], ["H", 0.3333, 0.5, 0.3584], ["H", 0.5, 0.8333, 0.3584], ["H", 0.5, 0.3333, 0.3584], ["H", 0.6667, 0.6667, 0.3584], ["H", 0.8333, 0.0, 0.3584], ["H", 0.6667, 0.1667, 0.3584], ["H", 0.8333, 0.5, 0.3584], ["H", 0.0, 0.8333, 0.3584], ["H", 0.0, 0.3333, 0.3584], ["Si", 0.0005, 0.4985, 0.0003], ["Si", 0.1662, 0.8351, 0.0018], ["Si", 0.0016, 0.0012, 0.9997], ["Si", 0.1669, 0.3329, 0.9994], ["Si", 0.3334, 0.6712, 0.0006], ["Si", 0.333, 0.1645, 0.0003], ["Si", 0.5015, 0.5007, 0.9983], ["Si", 0.6647, 0.8299, 0.0004], ["Si", 0.5004, 0.002, 0.0019], ["Si", 0.665, 0.3326, 0.9997], ["Si", 0.8309, 0.6681, 0.9981], ["Si", 0.8342, 0.1694, 0.9995], ["C", 0.1653, 0.667, 0.0147], ["C", 0.3332, 0.9997, 0.0156], ["C", 0.1678, 0.1676, 0.0142], ["C", 0.3342, 0.5022, 0.0127], ["C", 0.5009, 0.8347, 0.0148], ["C", 0.4987, 0.3335, 0.0138], ["C", 0.6661, 0.6658, 0.0145], ["C", 0.8326, 0.9999, 0.013], ["C", 0.6679, 0.1681, 0.0147], ["C", 0.8335, 0.5012, 0.0127], ["C", 0.9979, 0.8328, 0.0142], ["C", 0.0011, 0.3337, 0.0147], ["Si", 0.1662, 0.6663, 0.058], ["Si", 0.3333, 0.0001, 0.0583], ["Si", 0.167, 0.167, 0.0575], ["Si", 0.3336, 0.5003, 0.057], ["Si", 0.5003, 0.8334, 0.058], ["Si", 0.4995, 0.3335, 0.0573], ["Si", 0.6666, 0.6662, 0.0575], ["Si", 0.8332, 0.9999, 0.0571], ["Si", 0.6672, 0.1671, 0.0578], ["Si", 0.8332, 0.5003, 0.057], ["Si", 0.999, 0.8328, 0.0575], ["Si", 0.0001, 0.3332, 0.0577], ["C", 0.1667, 0.5, 0.072], ["C", 0.3333, 0.8333, 0.072], ["C", 0.1667, 1.0, 0.072], ["C", 0.3333, 0.3333, 0.072], ["C", 0.5, 0.6667, 0.072], ["C", 0.5, 0.1667, 0.072], ["C", 0.6667, 0.5, 0.072], ["C", 0.8333, 0.8333, 0.072], ["C", 0.6667, 1.0, 0.072], ["C", 0.8333, 0.3333, 0.072], ["C", 0.0, 0.6667, 0.072], ["C", 0.0, 0.1667, 0.072], ["Si", 0.1667, 0.5, 0.1155], ["Si", 0.3333, 0.8333, 0.1155], ["Si", 0.1667, 1.0, 0.1155], ["Si", 0.3333, 0.3333, 0.1155], ["Si", 0.5, 0.6667, 0.1155], ["Si", 0.5, 0.1667, 0.1155], ["Si", 0.6667, 0.5, 0.1155], ["Si", 0.8333, 0.8333, 0.1155], ["Si", 0.6667, 1.0, 0.1155], ["Si", 0.8333, 0.3333, 0.1155], ["Si", 0.0, 0.6667, 0.1155], ["Si", 0.0, 0.1667, 0.1155], ["C", 0.1667, 0.6667, 0.1299], ["C", 0.3333, 0.0, 0.1299], ["C", 0.1667, 0.1667, 0.1299], ["C", 0.3333, 0.5, 0.1299], ["C", 0.5, 0.8333, 0.1299], ["C", 0.5, 0.3333, 0.1299], ["C", 0.6667, 0.6667, 0.1299], ["C", 0.8333, 0.0, 0.1299], ["C", 0.6667, 0.1667, 0.1299], ["C", 0.8333, 0.5, 0.1299], ["C", 0.0, 0.8333, 0.1299], ["C", 0.0, 0.3333, 0.1299], ["Si", 0.1667, 0.6667, 0.1732], ["Si", 0.3333, 0.0, 0.1732], ["Si", 0.1667, 0.1667, 0.1732], ["Si", 0.3333, 0.5, 0.1732], ["Si", 0.5, 0.8333, 0.1732], ["Si", 0.5, 0.3333, 0.1732], ["Si", 0.6667, 0.6667, 0.1732], ["Si", 0.8333, 0.0, 0.1732], ["Si", 0.6667, 0.1667, 0.1732], ["Si", 0.8333, 0.5, 0.1732], ["Si", 0.0, 0.8333, 0.1732], ["Si", 0.0, 0.3333, 0.1732], ["C", 1.0, 0.5, 0.1875], ["C", 0.1667, 0.8333, 0.1875], ["C", 0.0, 0.0, 0.1875], ["C", 0.1667, 0.3333, 0.1875], ["C", 0.3333, 0.6667, 0.1875], ["C", 0.3333, 0.1667, 0.1875], ["C", 0.5, 0.5, 0.1875], ["C", 0.6667, 0.8333, 0.1875], ["C", 0.5, 1.0, 0.1875], ["C", 0.6667, 0.3333, 0.1875], ["C", 0.8333, 0.6667, 0.1875], ["C", 0.8333, 0.1667, 0.1875], ["Si", 1.0, 0.5, 0.2309], ["Si", 0.1667, 0.8333, 0.2309], ["Si", 0.0, 0.0, 0.2309], ["Si", 0.1667, 0.3333, 0.2309], ["Si", 0.3333, 0.6667, 0.2309], ["Si", 0.3333, 0.1667, 0.2309], ["Si", 0.5, 0.5, 0.2309], ["Si", 0.6667, 0.8333, 0.2309], ["Si", 0.5, 1.0, 0.2309], ["Si", 0.6667, 0.3333, 0.2309], ["Si", 0.8333, 0.6667, 0.2309], ["Si", 0.8333, 0.1667, 0.2309], ["C", 0.1667, 0.6667, 0.2454], ["C", 0.3333, 0.0, 0.2454], ["C", 0.1667, 0.1667, 0.2454], ["C", 0.3333, 0.5, 0.2454], ["C", 0.5, 0.8333, 0.2454], ["C", 0.5, 0.3333, 0.2454], ["C", 0.6667, 0.6667, 0.2454], ["C", 0.8333, 0.0, 0.2454], ["C", 0.6667, 0.1667, 0.2454], ["C", 0.8333, 0.5, 0.2454], ["C", 0.0, 0.8333, 0.2454], ["C", 0.0, 0.3333, 0.2454], ["H", 0.1667, 0.6667, 0.2699], ["H", 0.3333, 0.0, 0.2699], ["H", 0.1667, 0.1667, 0.2699], ["H", 0.3333, 0.5, 0.2699], ["H", 0.5, 0.8333, 0.2699], ["H", 0.5, 0.3333, 0.2699], ["H", 0.6667, 0.6667, 0.2699], ["H", 0.8333, 0.0, 0.2699], ["H", 0.6667, 0.1667, 0.2699], ["H", 0.8333, 0.5, 0.2699], ["H", 0.0, 0.8333, 0.2699], ["H", 0.0, 0.3333, 0.2699], ["O", 0.9122, 0.61, 0.8437], ["O", 0.1012, 0.7989, 0.9089], ["Hf", 0.9966, 0.7984, 0.8688], ["Hf", 0.4721, 0.6021, 0.8049], ["O", 0.7503, 0.0167, 0.8553], ["Hf", 0.1672, 0.1902, 0.7459], ["O", 0.1595, 0.3278, 0.9618], ["O", 0.1931, 0.1625, 0.8475], ["O", 0.3548, 0.8523, 0.7294], ["O", 0.0296, 0.0006, 0.899], ["O", 0.6948, 0.1683, 0.7809], ["O", 0.1595, 0.8394, 0.6658], ["O", 0.3992, 0.7344, 0.7861], ["O", 0.8401, 0.1662, 0.6646], ["Zr", 0.4935, 0.8576, 0.6974], ["O", 0.0172, 0.4989, 0.962], ["O", 0.6661, 0.8544, 0.6664], ["O", 0.721, 0.9445, 0.7863], ["O", 0.4941, 0.6686, 0.7145], ["O", 0.8379, 0.8365, 0.7161], ["Zr", 0.1833, 0.2862, 0.8127], ["Hf", 0.517, 0.1794, 0.9331], ["O", 0.4613, 0.5133, 0.8978], ["Hf", 0.659, 0.3063, 0.7568], ["Hf", 0.0077, 0.3152, 0.934], ["O", 0.3392, 0.7294, 0.9071], ["O", 0.6861, 0.9935, 0.7215], ["O", 0.6184, 0.6459, 0.7724], ["Hf", 0.9774, 0.1155, 0.869], ["O", 0.8794, 0.1946, 0.8983], ["Hf", 0.6611, 0.6514, 0.931], ["O", 0.3316, 0.1438, 0.9626], ["O", 0.9784, 0.6584, 0.719], ["O", 0.5005, 0.0044, 0.964], ["O", 0.6625, 0.3437, 0.6673], ["Hf", 0.4759, 0.3033, 0.6941], ["Hf", 0.8223, 0.1094, 0.7596], ["O", 0.3479, 0.6758, 0.6663], ["O", 0.6456, 0.8119, 0.9623], ["O", 0.5167, 0.0542, 0.8444], ["Zr", 0.0003, 0.4749, 0.8312], ["O", 0.5574, 0.0331, 0.9096], ["Hf", 0.1496, 0.9931, 0.9332], ["Hf", 0.2948, 0.9761, 0.7534], ["O", 0.3263, 0.3367, 0.7185], ["O", 0.1842, 0.5232, 0.7258], ["Hf", 0.8459, 0.0202, 0.6907], ["O", 0.7821, 0.6873, 0.8909], ["Hf", 0.2107, 0.6491, 0.7621], ["O", 0.6599, 0.4688, 0.7215], ["O", 0.6828, 0.4249, 0.7933], ["O", 0.0621, 0.4954, 0.7888], ["Hf", 0.1585, 0.6759, 0.9343], ["Hf", 0.2731, 0.5411, 0.8817], ["Hf", 0.6614, 0.6588, 0.7302], ["O", 0.1845, 0.6009, 0.8504], ["Zr", 0.2956, 0.4936, 0.6947], ["O", 0.1511, 0.7921, 0.7705], ["Hf", 0.8554, 0.4795, 0.6962], ["O", 0.1691, 0.314, 0.8945], ["O", 0.1666, 0.8378, 0.9637], ["O", 0.8186, 0.3333, 0.7299], ["O", 0.3408, 0.164, 0.6652], ["O", 0.1668, 0.3433, 0.665], ["O", 0.0885, 0.4993, 0.9074], ["O", 0.6314, 0.8051, 0.9058], ["O", 0.4957, 0.9911, 0.6658], ["O", 0.7861, 0.3298, 0.8446], ["Hf", 0.6892, 0.4559, 0.8367], ["O", 0.316, 0.4265, 0.7815], ["O", 0.6297, 0.2973, 0.8973], ["O", 0.016, 0.0038, 0.9625], ["O", 0.3328, 0.1454, 0.9068], ["O", 0.9826, 0.1456, 0.7237], ["O", 0.3334, 0.6982, 0.9628], ["O", 0.653, 0.321, 0.9625], ["O", 0.4741, 0.1818, 0.7325], ["O", 0.9913, 0.4879, 0.6653], ["O", 0.6345, 0.6121, 0.8348], ["O", 0.5197, 0.7709, 0.8374], ["Hf", 0.6941, 0.7934, 0.862], ["Zr", 0.5569, 0.9439, 0.8091], ["O", 0.845, 0.1858, 0.9622], ["O", 0.8496, 0.6608, 0.6676], ["O", 0.4146, 0.0099, 0.7915], ["Hf", 0.3568, 0.3113, 0.8801], ["Hf", 0.0181, 0.8326, 0.6962], ["Hf", 0.6884, 0.1613, 0.8744], ["O", 0.4757, 0.2929, 0.8446], ["O", 0.3315, 0.4559, 0.8427], ["O", 0.5142, 0.5085, 0.9609], ["O", 0.0243, 0.2875, 0.8385], ["Hf", 0.5135, 0.8565, 0.9338], ["O", 0.9886, 0.9821, 0.6655], ["O", 0.8185, 0.6741, 0.9605], ["O", 0.4813, 0.4758, 0.6678], ["Zr", 0.3379, 0.0752, 0.8279], ["O", 0.0257, 0.188, 0.7792], ["O", 0.2514, 0.1337, 0.7844], ["O", 0.185, 0.904, 0.8463], ["O", 0.905, 0.9045, 0.8483], ["O", 0.1518, 0.008, 0.7267]]}, "definitions": "The barrier for holes is the channel's valence edge less the insulator's, and that for electrons is the insulator's conduction edge less the channel's. By our own rule, the glass's valence edge passes over one filled level for every 20 anions, which in oxides usually puts it 0.2 to 0.7 eV under the highest, and with nitrogen can put it further. Its conduction edge passes over up to as many empty levels that are spread over fewer than ten atoms.", "run_times": ["r²SCAN and HSE06 on the channel's crystal (8 atoms): 8 s on 16 vCPUs (Intel Xeon).", "melt, quench and vibrations of the glass with PET-MAD, 6 runs (105 atoms): 1,433 to 2,146 s each on 4 vCPUs (AMD EPYC).", "r²SCAN relaxation of the glass in the DFT code, 6 runs (105 atoms): 159 to 619 s each on 16 vCPUs (AMD EPYC, Intel Xeon).", "levels of the glass in the DFT code, once with HSE06 and twice with dielectric-dependent PBE0, 6 runs (105 atoms): 418 to 557 s each on 16 vCPUs (AMD EPYC).", "melt and quench of the insulator on the channel with PET-MAD, 10 runs (270 atoms): 1,040 to 2,399 s each on 16 vCPUs (AMD EPYC, Intel Xeon).", "r²SCAN relaxation of the stack in the DFT code, 10 runs (366 atoms): 287 to 881 s each on 16 vCPUs (AMD EPYC, Intel Xeon)."]}